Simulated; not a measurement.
{"formula": "VO(PO4)", "space_group": "P4_2/mbc", "property": "effective masses", "method": {"name": "r²SCAN without spin–orbit coupling or phonons, as the bare bands' conductivity masses, averaged over each edge's carriers at 300 K", "program": "The DFT code and BoltzTraP2 26.3.1"}, "notes": ["A carrier's mass is the harmonic mean over directions.", "The distance to the next band is the least at one k-point, among the states within 0.1 eV of the edge.", "A density-of-states mass gives the effective density of states at 300 K, and can lie under the conductivity mass where a band isn't parabolic.", "The remaining notes are on the crystal's structure and ground state.", "In our tests on thirteen oxides of pentavalent V, the gap in r²SCAN was from 13% narrower than the measured one to 30% wider, and more often wider."], "caution": "Some of these results are doubtful; see the notes after them.", "values": {"electron_mass_mₑ": 3.9, "electron_masses_by_direction_mₑ": {"in the ab plane": 4.0, "along c": 3.7}, "electron_density_of_states_mass_mₑ": 3.4, "effective_density_of_conduction_states_at_300_K_per_cm3": 1.6e+20, "conduction_bottom_at": "Γ", "distance_to_the_next_conduction_band_eV": 0.03, "hole_mass_mₑ": 7.1, "hole_masses_by_direction_mₑ": {"in the ab plane": 26, "along c": 2.9}, "hole_density_of_states_mass_mₑ": 10, "effective_density_of_valence_states_at_300_K_per_cm3": 7.9e+20, "valence_top_at": "Γ", "distance_to_the_next_valence_band_eV": 0.0}, "structure": {"cell": {"a": 9.094, "c": 8.648}, "sites": [["V", "8h", 0.092, 0.2492, 0], ["P", "4b", 0, 0, 0.25], ["P", "4d", 0, 0.5, 0.25], ["O", "8h", 0.2528, 0.3092, 0], ["O", "16i", 0.0042, 0.6378, 0.149], ["O", "16i", 0.0968, 0.0992, 0.1495]], "relaxed_in": "r²SCAN", "starting_structure": "a calculated one from the Materials Project"}, "ground_state": {"method": "r²SCAN", "program": "dft", "energy_above_hull_meV_per_atom": 11, "magnetic_order": "none"}, "notes_on_the_results": {"notes": ["Two bands meet at the valence top, to within 5 meV.", "The remaining notes are on the crystal's structure and ground state.", "The crystal lies 11 meV per atom above another structure of this formula, a measured one (COD 1526138) in space group Pnma."], "on_the_method": {"known_error": "We have no test on bands as narrow as its electrons' and holes', whose masses depend strongly on the functional, and whose real carriers often hop as small polarons."}}, "run_times": {"this_property": ["r²SCAN single point with band energies, 5 runs (56 atoms, 3×3×3 k-mesh): from 19 s (bands at 18 k-points) to 1.9 min (bands at 320 k-points) on 16 vCPUs (AMD EPYC), summing to 5.7 min.", "BoltzTraP2, band interpolation and Boltzmann transport (56 atoms, 16 bands, 179 irreducible k-points): 7 s on 4 vCPUs (AMD EPYC).", "Together these used 91 vCPU-minutes."]}}